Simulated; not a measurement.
{"formula": "AlZrSbO6", "space_group": "P4_2nm", "property": "refractive index and optical absorption", "method": {"name": "r²SCAN by independent particles, moved to HSE06's gap, without excitons, local fields, phonons or spin–orbit coupling", "program": "dft", "known_error": "In our tests on 54 crystals with direct gaps over 1.2 eV, it missed the refractive index measured below the gap by 3% on average, while Abbe numbers were about a quarter too high, and absorption near the edge was often only half the measured."}, "notes": ["If p, d or f levels of Sb form a band edge, spin–orbit coupling mixes them, which can brighten a weak or forbidden transition, though not one that parity forbids, and can shrink the spread between polarisations.", "The remaining notes are on the crystal's structure and ground state.", "The gap in r²SCAN is typically 20 to 30% too narrow, by our tests."], "structure": {"cell": {"a": 4.658, "c": 9.209}, "sites": [["Al", "2a", 0, 0, 0], ["Zr", "2a", 0, 0, 0.3315], ["Sb", "2a", 0, 0, 0.6663], ["O", "4c", 0.1839, 0.1839, 0.8373], ["O", "4c", 0.1973, 0.1973, 0.1557], ["O", "4c", 0.2049, 0.2049, 0.5073]], "relaxed_in": "r²SCAN", "starting_structure": "a calculated one from the Alexandria database"}, "values": {"refractive_index_at_long_wavelengths": 1.94, "electronic_permittivity": 3.75, "refractive_index_at_589_nm": 1.97, "refractive_index_at_589_nm_by_polarisation": {"across c": 1.93, "along c": 2.04}, "birefringence_at_long_wavelengths": 0.104, "birefringence_at_589_nm": 0.109, "abbe_number": 44, "onset_of_direct_absorption_at_1_per_μm_eV": 5.36, "onset_above_band_gap_eV": 0.96, "onset_of_direct_absorption_at_10_per_μm_eV": 5.81, "direct_absorption_at_589_nm_per_μm": 0, "efficiency_of_an_ideal_solar_cell_0.5_μm_thick_by_direct_absorption_percent": 0.0}, "ground_state": {"method": "r²SCAN", "program": "dft", "energy_above_hull_meV_per_atom": 60, "magnetic_order": "none"}, "notes_on_the_results": {"notes": ["Every transition is moved up by 1.15 eV, which makes the least direct gap 4.41 eV, as in HSE06. That is also its band gap.", "The transition across r²SCAN's least direct gap, at Γ, is forbidden or nearly so: its Kane energy 2|p|²/m is under 0.01 eV. The first transition at that point whose mean Kane energy is 1 eV or more lies 1.20 eV higher.", "Direct absorption that is under 1 per μm, but can still matter in a thick piece, begins at the least direct gap of 4.41 eV.", "Some polarisation reaches 1 per μm at 5.28 eV, and at 5.58 eV all of them do, a spread of 0.30 eV. By axis, it is first reached at 5.28 eV across c and 5.58 eV along c.", "Up to 11 eV, the mean ε₂, smoothed by 0.1 eV, has peaks of 4.8 at 7.5 eV and 4.7 at 10.5 eV.", "The onsets share the error of HSE06's gap. In our tests on crystals other than halides to which it gave 4 to 6 eV, HSE06 missed 14 measured band gaps by 0.4 eV on average, nearly always too narrow, and 28 edges of absorption by as much, either way."]}, "run_times": {"this_property": ["HSE06 single point with band energies (18 atoms, 32 k-points, bands at 1 k-point): 9 s on 16 vCPUs (AMD EPYC).", "r²SCAN single point with independent-particle optics (18 atoms, 72 k-points, 123 bands, k·p interpolation between the k-points): 55 s on 4 vCPUs (AMD EPYC).", "r²SCAN single point with independent-particle optics (18 atoms, 72 k-points, 1 k-point for the optics, 37 empty bands): 18 s on 4 vCPUs (AMD EPYC).", "Together these used 7.3 vCPU-minutes."]}}